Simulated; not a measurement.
{"formula": "InS", "space_group": "R-3m", "property": "infrared spectrum", "method": {"name": "r²SCAN+rVV10, from the harmonic vibrations at Γ and the Born charges, with the response to a field in r²SCAN", "program": "dft", "known_error": "In our tests of r²SCAN on 200 measured infrared and Raman lines of 41 crystals, half of the frequencies were within 1.6% and nine in ten within 7%, soft ones worst, but no intensity was compared with a measurement."}, "notes": ["By symmetry, the optical modes are 2A1g + 2Eg, seen in Raman spectra alone; and A2u + Eu, seen in infrared spectra alone.", "Only a few kinds of bond are examined in naming a mode's motion, so it may also stretch others.", "The lines are at their harmonic, transverse frequencies. Stability away from Γ wasn't calculated. Intensities are areas, averaged over directions and for a mole of the formula as it's written. A relative one has the largest as 100, and is null where symmetry forbids the line. Brackets give the direction of the field that is absorbed. Only the main shares of the kinetic energy are given.", "The remaining notes are on the crystal's structure and ground state.", "The gap in r²SCAN+rVV10 is typically 20 to 30% too narrow, by our tests."], "values": {"infrared_active_lines": 2, "strongest_line_cm-1": 255, "its_intensity_km_per_mol": 467, "total_intensity_km_per_mol": 528, "highest_polar_longitudinal_frequency_cm-1": 316, "lines": [{"frequency_cm-1": 48, "symmetry": "Eg", "relative_intensity": null, "raman_active": true, "kinetic_energy": "In 82%, S 18%"}, {"frequency_cm-1": 144, "symmetry": "A1g", "relative_intensity": null, "raman_active": true, "kinetic_energy": "In 70%, S 30%"}, {"frequency_cm-1": 255, "symmetry": "Eu (⊥ c)", "relative_intensity": 100, "raman_active": false, "kinetic_energy": "S 78%, In 22%", "motion": "stretches In–S"}, {"frequency_cm-1": 256, "symmetry": "Eg", "relative_intensity": null, "raman_active": true, "kinetic_energy": "S 82%, In 18%", "motion": "stretches In–S"}, {"frequency_cm-1": 264, "symmetry": "A2u (∥ c)", "relative_intensity": 13, "raman_active": false, "kinetic_energy": "S 78%, In 22%"}, {"frequency_cm-1": 296, "symmetry": "A1g", "relative_intensity": null, "raman_active": true, "kinetic_energy": "S 70%, In 30%"}]}, "structure": {"cell": {"a": 3.875, "c": 24.407}, "sites": [["In", "6c", 0, 0, 0.0572], ["S", "6c", 0, 0, 0.2284]], "relaxed_in": "r²SCAN+rVV10", "starting_structure": "a guess, made by putting other elements into another crystal's structure, and relaxing or resizing it with learned potentials"}, "ground_state": {"method": "r²SCAN+rVV10", "program": "dft", "energy_above_hull_meV_per_atom": 18, "magnetic_order": "none"}, "notes_on_the_results": {"notes": ["The Born charges, as means over directions and each element's atoms, are 2.05 for In and −2.05 for S. A line's dipole needn't follow from the mean Born charges, since their principal values run from 1.26 to 2.45 for In and from −2.45 to −1.26 for S.", "The remaining notes are on the crystal's structure and ground state.", "The crystal lies 18 meV per atom above another structure of this formula, a measured one (COD 1540925) in space group Pnnm."]}, "run_times": {"this_property": ["r²SCAN+rVV10 finite-difference Γ-point phonons with their ground state (4 atoms, 256 k-points): 11 s on 16 vCPUs (AMD EPYC).", "r²SCAN DFPT permittivity and Born charges with their ground state (4 atoms, 256 k-points, 1,372-point k-mesh for the density and further k-points of its own for the field's response): 85 s on 4 vCPUs (AMD EPYC).", "Together these used 8.6 vCPU-minutes."]}}